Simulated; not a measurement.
{"formula": "NiPd12In3", "space_group": "P4/mmm", "property": "electric field gradients and quadrupole couplings", "method": {"name": "r²SCAN", "program": "dft", "known_error": "In our tests on 74 crystals, none a known magnet or with a U, 83 quadrupole couplings lay typically 10% from the measured ones, but small ones can be far off, and in four salts with nearly degenerate d orbitals Fe's Mössbauer splittings were mostly 1.6 to 3 times too large."}, "notes": ["Spin–orbit coupling is left out, which can move the gradients at and beside In. In our tests it moved some heavy elements' by next to nothing, and Bi's in Bi₂Se₃ by over half.", "The gradients are those of the magnetic state, whose order, uneven filling of the orbitals or slight distortion can give a site a gradient or an asymmetry that the structure's symmetry forbids.", "The remaining notes are on the crystal's structure and ground state.", "r²SCAN can give a metal moments that are too large, or that the real one lacks, and can choose the wrong order."], "caution": "Some of these results are doubtful; see the notes after them.", "values": {"sites": null}, "structure": {"cell": {"a": 3.976, "c": 15.688}, "sites": [["Ni", "1a", 0, 0, 0], ["Pd", "1c", 0.5, 0.5, 0], ["Pd", "1d", 0.5, 0.5, 0.5], ["Pd", "2h", 0.5, 0.5, 0.2423], ["Pd", "4i", 0, 0.5, 0.1155], ["Pd", "4i", 0, 0.5, 0.3713], ["In", "1b", 0, 0, 0.5], ["In", "2g", 0, 0, 0.2443]], "relaxed_in": "r²SCAN", "starting_structure": "a calculated one from the Alexandria database"}, "ground_state": {"method": "r²SCAN", "program": "dft", "energy_above_hull_meV_per_atom": 45, "magnetic_order": "antiferromagnetic", "kind_of_order_is_decided_in_this_method": false}, "notes_on_the_results": {"notes": ["The gradients are for atoms at rest. Vzz is the tensor's principal value of largest size, in 10²¹ V/m², and η its asymmetry. C_Q is the size of eQVzz/h, for ¹¹⁵In, which has spin 9/2 and Q = +772 mb (Stone, IAEA, INDC(NDS)-0833, 2021). A site's number counts its element's sites in the structure's order. None is given as a value, since a gradient at In didn't settle.", "The gradient at In1 didn't settle, since its Vzz of about +0.24 changes by 0.12 on a coarser mesh of k-points.", "The gradient at In2 didn't settle, since its Vzz of about +0.26 changes by 0.09 on a coarser mesh of k-points.", "Vzz at other sites: Ni +5.22, Pd1 +1.90, Pd2 −4.99, Pd3 −4.11, Pd4 −3.44 to −2.80, Pd5 −4.28.", "At another element's site that isn't called unsure, a coarser mesh of k-points may change the gradient by up to a quarter, or by 0.04 × 10²¹ V/m² where it is small.", "The remaining notes are on the crystal's structure and ground state.", "The magnetic order is undecided, since the lowest states are too close to rank with confidence.", "In its magnetic order, a distortion strains the crystal by up to 0.3% and shifts atoms by up to 0.01 Å, which is averaged out in the structure that is given."]}, "run_times": {"this_property": ["r²SCAN single point with electric field gradients (32 atoms, 200 k-points, spin-polarised): 6.4 min on 16 vCPUs (Intel Xeon).", "r²SCAN single point with electric field gradients (32 atoms, 112 k-points, spin-polarised): 2.2 min on 32 vCPUs (Intel Xeon).", "Together these used 2.9 vCPU-hours."]}}